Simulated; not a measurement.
{"step": "CNC(CH2)NC* → CH2CNC* + CN*", "covered_by": "N*, 4 in the cell, or 3.9 a nm²", "face": "Ru(0001)", "about": "Part of a network of reactions for the thermal atomic layer deposition of Ru on itself. The slab was cut from the crystal at rev-vdW-DF2's lattice (a = 2.711, c = 4.276 Å), and is 6.4 Å thick, with its lowest 50% of atoms held. In rev-vdW-DF2's tests of this slab with Cl, CO and an adatom, a finer k-mesh than the energies' moved an energy of adsorption by up to 0.01 eV (0.5%), a wider cell (where the site was the same) by 0.01 eV (0.6%), and more held layers by 0.07 eV (3.3%), where the percentages are of those energies' mean size.", "method": "Plane-wave PAW DFT in our DFT code. rev-vdW-DF2 made the structures and vibrations, from starts that learned potentials proposed, and r²SCAN+rVV10, optB88-vdW and RPBE are single points on those structures. optB88-vdW is close kin to rev-vdW-DF2, so their agreement shows little. RPBE has no dispersion, so it binds large fragments too weakly, to the slab and to each other. A star marks what is adsorbed. Energies are electronic, with no zero-point energy unless they say so. PET-MAD ran with D3 dispersion. The slab is Ru64, with its lowest 32 atoms held, in a cell of 1.02 nm² by 25 Å, with a dipole correction. Its k-mesh is 2×2 shifted for structures and 3×3 shifted for energies, which are extrapolated from a Gaussian smearing of 0.2 eV. Each energy had a search for lower electronic states. rev-vdW-DF2's also tested for a magnet, and the other methods have spin only where it found one. In a bond or a structure the slab's atoms are marked (s) and the layer's (l), and z is from the slab's highest atom under the layer alone. Atoms count as bonded within 1.22 times the sum of their covalent radii plus 0.1 Å, and hollows of different stacking aren't told apart. Wavenumbers are with the slab held still, so by the reduced mass the stretch of a bond to one of its atoms is too low, by up to about half where that atom is much the lighter. The layer is held still too, so the stretch of a heavy atom's bond to one of its light atoms can be several times too low. The layer's copies are spectators, and whatever the equation names is added to them. Every structure has that same count, which stay whole on the slab but are arranged anew, and its energy is taken against the layer alone, as its own search arranged it, which needn't be the lowest way. What is added can squeeze the spectators into the rest of a small cell, which can cost more than on a wide face at this coverage. Only a metal atom that is added, bare or in a complex, may bond to spectators, and not if one of its ligands is their like. Any other bond to one counts as another species, and so as another step. Whether such a layer would form, or last at a process's temperature, isn't tested here. Each reactant and product is at its lowest found, in a cell of its own with the whole layer.", "the_layer_alone_in_rev-vdW-DF2": {"copies_by_their_bonds": {"N to 3 Ru": 4}}, "search": "The learned potential PET-MAD began 18 scans and 40 guesses with the bonds half made, tried tops in 64 further arrangements of the spectators, and refined the lowest. DFT tried 2 of its lowest paths, and a lower one may exist. Moves between sites, of the spectators too, are taken to be faster than the step.", "known_errors": ["Against 15 barriers of small molecules on Ru, Rh, Ir and NiAl, derived from measurements (three are those of functionals that match molecular beams, one of them RPBE), the mean absolute error was 0.41 eV (46% of the mean size) in rev-vdW-DF2, 0.50 (55%) in r²SCAN+rVV10, 0.35 (39%) in optB88-vdW and 0.16 (18%) in RPBE. On average rev-vdW-DF2 put the 7 from the gas 0.56 eV (77%) too low, the 5 splittings on the surface 0.29 eV (31%) too low and the 3 recombinations 0.28 eV (22%) too high. In rev-vdW-DF2, 29 differences between them of over 0.2 eV (0.87 on average) were 58% off, and 86% had the right sign. So rev-vdW-DF2 missed our pass mark (0.2 eV and 25%, with differences under 50% off and 85% right in sign). RPBE met it. Trends between faces are barely tested. No measured case had a halogen, a precursor or a large ligand, or was on Mo or a silicide.", "That check is of clean faces. Among spectators only two values were checked, water's binding among O on Ru and CO's barrier to burning among O on Rh (with 0.44 of a layer, against the measured 0.5), and the mean absolute error was 0.18 eV (20% of the mean size) in rev-vdW-DF2, 0.33 (37%) in r²SCAN+rVV10, 0.18 (21%) in optB88-vdW and 0.27 (30%) in RPBE. These are too few for a pass.", "A lower arrangement may exist. A fragment that is no step's reactant has seldom had such a start.", "Of 161 random states and tops on covered faces, a search twice as long from another seed found one lower by over 0.1 eV for 29 (18%), by 1.12 eV at most, and only a higher one for 25. It found one for 1 of the 2 that had none.", "In 14 random cases with no spin in the narrower cells, VASP's r²SCAN+rVV10 gave the saddles' heights over their two ends within 0.008 eV of this program's on average (1.0% of their mean size), and 0.04 eV at worst."], "outcome": "The top is a saddle that was converged on DFT's forces, with a negative curvature along its mode. DFT relaxations from its two sides gave the structures before and after it. Those could stop at 0.05 eV/Å, so either may be a shelf and no true minimum.", "top_above_the_reactants_eV": {"covered": {"rev-vdW-DF2": 1.1, "r²SCAN+rVV10": 1.17, "optB88-vdW": 1.09, "RPBE": 1.08, "range": "0.09 eV, 8% of their mean size (0.08 eV without RPBE)"}, "clean": {"rev-vdW-DF2": 1.08, "r²SCAN+rVV10": 1.14, "optB88-vdW": 1.07, "RPBE": 1.06}}, "top_above_the_products_eV": {"covered": {"rev-vdW-DF2": 0.86, "r²SCAN+rVV10": 1.02, "optB88-vdW": 0.91, "RPBE": 0.96, "range": "0.16 eV, 17% of their mean size (0.16 eV without RPBE)"}, "clean": {"rev-vdW-DF2": 0.91, "r²SCAN+rVV10": 1.03, "optB88-vdW": 0.93, "RPBE": 1.0}}, "reaction_energy_eV": {"covered": {"rev-vdW-DF2": 0.23, "r²SCAN+rVV10": 0.14, "optB88-vdW": 0.18, "RPBE": 0.12, "range": "0.11 eV, 66% of their mean size (0.09 eV without RPBE)", "signs": "agree"}, "clean": {"rev-vdW-DF2": 0.17, "r²SCAN+rVV10": 0.11, "optB88-vdW": 0.14, "RPBE": 0.07}}, "rise_of_the_top_from_the_clean_face_eV": {"rev-vdW-DF2": 1.14, "r²SCAN+rVV10": 1.26, "optB88-vdW": 1.16, "RPBE": 1.2, "range": "0.12 eV, 10% of their mean size (0.12 eV without RPBE)", "signs": "agree"}, "rates": {"about": "By transition-state theory, at kT/h over the highest in free energy of the top and the two sides, with no tunnelling, diffusion or count of equivalent paths. Where two fragments meet, a constant is per site, and is to be multiplied by both coverages. The adsorbate's atoms vibrate harmonically on a rigid slab, with imaginary modes and those under 50 cm⁻¹ raised to that, which understates the entropy of what is loosely bound. They leave out the layer's own vibrations and the entropy of its arrangements.", "°C": [200, 300, 400], "forward": {"rev-vdW-DF2_zero_point_change_to_the_top_eV": -0.09, "rev-vdW-DF2_prefactor_over_the_top_at_300_°C_per_s": "2.2e+13", "log10_rate_constant_per_s": {"rev-vdW-DF2": [2.6, 4.5, 5.9], "r²SCAN+rVV10": [1.8, 3.9, 5.4], "optB88-vdW": [2.7, 4.6, 6.0], "RPBE": [2.8, 4.7, 6.1], "range": [1.0, 0.8, 0.7], "range_without_RPBE": [0.9, 0.7, 0.6]}}, "backward": {"rev-vdW-DF2_zero_point_change_to_the_top_eV": -0.01, "rev-vdW-DF2_prefactor_over_the_top_at_300_°C_per_s": "2.7e+12", "log10_rate_constant_per_s": {"rev-vdW-DF2": [3.4, 4.9, 6.1], "r²SCAN+rVV10": [1.7, 3.6, 4.9], "optB88-vdW": [2.9, 4.6, 5.7], "RPBE": [2.4, 4.1, 5.4], "range": [1.7, 1.3, 1.2], "range_without_RPBE": [1.7, 1.3, 1.2]}}}, "in_rev-vdW-DF2": {"apart": {"CNC(CH2)NC*": "C to 3 Ru (×2); N to 1 Ru (×2); C to 1 Ru", "CN*": "C to 3 Ru; N to 2 Ru", "CH2CNC*": "C to 3 Ru (×2); N to 1 Ru; C to 1 Ru"}, "along_the_path": {"before": {"eV_against_the_top_on_the_structures_mesh": -1.1, "parting_N2–C3_Å": 1.4, "bonded": "C to 3 Ru (×2); N to 1 Ru (×2); C to 1 Ru"}, "top": {"eV_against_the_top_on_the_structures_mesh": 0.0, "parting_N2–C3_Å": 2.02, "bonded": "C to 3 Ru (×2); N to 1 Ru (×2); C to 2 Ru; C to 1 Ru"}, "after": {"eV_against_the_top_on_the_structures_mesh": -0.47, "parting_N2–C3_Å": 3.02, "bonded": "C to 3 Ru (×3); N to 2 Ru; C to 1 Ru; N to 1 Ru"}}, "at_the_top": {"bonds_to_the_slab_Å": {"C1–Ru(s)": [2.04, 2.07, 2.17], "N2–Ru(s)": [2.22], "C3–Ru(s)": [2.23, 2.35], "C4–Ru(s)": [2.21], "N7–Ru(s)": [2.15], "C8–Ru(s)": [2.02, 2.03, 2.09]}, "own_bonds_Å": {"C1–N2": 1.26, "C3–C4": 1.44, "C4–H5": 1.09, "C4–H6": 1.1, "C3–N7": 1.38, "N7–C8": 1.36}, "bader_charge_e": -1.32, "bader_charges_e": {"C1": 0.3, "N2": -0.96, "C3": 0.29, "C4": -0.12, "H5": 0.07, "H6": 0.07, "N7": -1.01, "C8": 0.05}, "work_function_eV": {"the_layer_alone": 5.59, "with_it": 5.72}, "wavenumbers_cm-1": "364i 180 241 248 291 309 346 412 423 447 482 495 509 610 645 859 906 1013 1133 1256 1386 1466 2987 3072", "to_the_nearest_spectators_Å": ["H5–N(l) 3.35", "H6–N(l) 3.65", "C4–N(l) 3.82"], "structure_Å": "C1 0.00 0.00 1.41; N2 -0.80 -0.61 2.16; C3 -2.60 0.21 1.74; C4 -3.73 -0.58 2.13; H5 -3.50 -1.58 2.51; H6 -4.51 -0.05 2.70; N7 -2.48 1.56 1.98; C8 -1.55 2.28 1.28; Ru(s) -1.52 -0.79 0.07; Ru(s) -0.09 1.58 0.06; Ru(s) 1.21 -0.76 -0.05; Ru(s) -2.94 1.59 -0.12; Ru(s) -4.18 -0.75 -0.02; Ru(s) -1.51 3.86 0.03; N(l) -3.03 -4.58 1.10; N(l) -6.92 2.17 1.10; N(l) -6.93 -2.34 1.02"}}, "run_times": ["a search for a fragment's layers with the learned potential PET-MAD (84 atoms): 798 s on 16 vCPUs (AMD EPYC).", "anneals by molecular dynamics, and relaxations with a learned potential, and not DFT (68 atoms): 113 s on one shared H100.", "relaxations with a learned potential, and not DFT (68 atoms): 1 s on one shared H100.", "rev-vdW-DF2 relaxation of a slab in our DFT code, 5 runs (68 atoms): 31 to 100 s each on 16 vCPUs (AMD EPYC, Intel Xeon).", "rev-vdW-DF2 single point on a slab in our DFT code, with a search for lower electronic states, 4 runs (68 to 76 atoms): 24 to 414 s each on 16 vCPUs (AMD EPYC, Intel Xeon).", "a search for a fragment's poses with the learned potential PET-MAD (72 atoms): 233 s on 16 vCPUs (AMD EPYC).", "a search for a step's saddles with the learned potential PET-MAD, 2 runs (72 to 76 atoms): 232 to 429 s each on 16 vCPUs (AMD EPYC).", "a search for a fragment's poses among spectators with the learned potential PET-MAD (76 atoms): 358 s on 16 vCPUs (Intel Xeon).", "rev-vdW-DF2 search for a saddle and its ends in our DFT code, with the learned potential PET-MAD choosing the steps (76 atoms): 581 s on 16 vCPUs (Intel Xeon).", "r²SCAN+rVV10 single point on a slab in our DFT code, with a search for lower electronic states, 2 runs (68 to 76 atoms): 135 to 296 s each on 16 vCPUs (AMD EPYC, Intel Xeon).", "optB88-vdW single point on a slab in our DFT code, with a search for lower electronic states, 2 runs (68 to 76 atoms): 167 to 219 s each on 16 vCPUs (Intel Xeon).", "RPBE single point on a slab in our DFT code, with a search for lower electronic states, 2 runs (68 to 76 atoms): 46 to 111 s each on 16 vCPUs (AMD EPYC).", "rev-vdW-DF2 force constants of an adsorbate by finite differences in our DFT code, 2 runs (76 atoms): 365 to 970 s each on 16 vCPUs (AMD EPYC, Intel Xeon)."]}